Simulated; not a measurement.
{"property": "formation energy and charge levels of a defect in a 2D semiconductor or insulator", "host": "monolayer GaSe (GaSe type)", "formula": "GaSe", "defect": "Ti on a site of Ga", "symbol": "Ti_Ga", "series": ["Atoms on a site of Ga, in monolayer GaSe, with what is put in changing", "Monolayers with Ti on the site of a cation, with the host changing"], "method": "Plane-wave PAW DFT in our DFT code, on a free-standing monolayer that repeats only in its plane, with no symmetry and no vibrations. r²SCAN+rVV10 made 77 rough relaxations in a cell of 48 sites at one k-point, from different sites, remade bonds, random moves and net spins, and from the lowest neutral shapes among 120 relaxations in a learned potential. The search had no starts from the learned potential PET-MAD. In 3,051 other cases its starts gave a neutral form over 0.1 eV (4% of a typical gap) below the other first starts' in 1.0%, and such a form of another defect in 2.4%. That test covered only neutral states. r²SCAN+rVV10 relaxed the lowest few at each charge in the main cell of 144 sites at Γ, and HSE06, which has no dispersion here, relaxed the lowest few of those, and each charge's shape at the next. r²SCAN+rVV10 also tried HSE06's lowest. rev-vdW-DF2 relaxed only r²SCAN+rVV10's lowest, or failing that HSE06's. Each of these three functionals has its own lattice, which is held. Forces were brought under 0.025 eV/Å. The charges from −2 to +2 were tried. The screened hybrid is a single point on HSE06's structure. It is r²SCAN with a share of exact exchange that follows the sheet's calculated screening, from 13% at short range to 100% at long range. Spin–orbit coupling is only in the values that name it, which are single points with any moment along the normal. Each listed charge's lowest state in the main cell was tested by our DFT code's search for lower electronic states. A charged cell is corrected to a lone defect by our own form of the dielectric-slab correction (after Komsa and others, Phys. Rev. X 4, 031044), with r²SCAN+rVV10's static polarisabilities and the far atoms' potentials.", "lab_check_and_known_error": "This kind missed its lab check for levels, sites and ionisation energies, and passed it for the type of doping. The levels were measured by tunnelling in Mo and W dichalcogenides on substrates, while these sheets are free, and are themselves uncertain by 0.1 to 0.35 eV. With spin–orbit shifts added, HSE06's one-electron levels missed 21 measured depths by 0.30 eV on average (14% of the gap, against a mark of 10%), mostly by being shallower, and ordered 87% of clearly different pairs rightly. Its charge transition levels missed 12 by 0.29 eV (15%), the screened hybrid's by 0.27 (14%), and both ordered only 55% rightly. HSE06 had the measured type of doping in 24 of 26 cases, and the site, shape or spin in 10 of 14, some of them measured on thicker crystals, and two hosts' ionisation energies missed by 3% on average. Before doubtful measurements were set aside those were 25 of 29, 10 of 15 and, for three hosts, 6%. No formation energy was checked against a measurement. In r²SCAN+rVV10, and mostly in Mo and W dichalcogenides, a cell about twice as large moved formation energies and levels by 0.02 eV on average (under 1% of the mean energy or gap), though a shallow carrier's can move by 0.2. In that functional VASP repeated 49 formation energies to 0.02 eV on average (0.7% of their mean size), and 99 levels to under 0.01 eV (0.3% of the gap). In 59 cases from across this kind, a search with three times the starts found an HSE06 state that was over 0.1 eV lower (4% of a typical gap) at 10 of 195 charges, by up to 0.85 eV, though at none in a Mo or W dichalcogenide.", "definitions": "A defect counts as named while its guests stay near their sites and no other atom leaves its own by most of a bond. Other defects of the same atoms, such as swaps, weren't searched in full. Charge transition levels are thermodynamic, between the lowest shapes and spins found at each charge, and include the weakly screened energy of charging a sheet in vacuum. Of the band gaps, only the screened hybrid's and G₀W₀'s have that energy too, so a level just beyond another method's edge (a negative depth) can be inside a free sheet's gap. The screened hybrid's depths can be a few tenths of an eV too large, as its gap is mostly wider than G₀W₀'s and lacks spin–orbit coupling. A substrate or a dielectric would narrow the gap, and make donors and acceptors shallower. A carrier spreads over the cell if its mean weight on the outer half of the atoms is over 60% of that on all. A charge that is only such a carrier isn't counted, and a method that doesn't hold a charge has no value for its levels. A defect that is positive at mid-gap acts as a donor, and one that is negative as an acceptor, while a neutral one may still be a deep trap. There two charges are given where a level lies within 0.1 eV, and a neutral defect's spread carrier counts as given up. The screening length is 2π times the in-plane polarisability. One-electron levels are Kohn–Sham eigenvalues above that method's valence band, aligned by the far atoms with no charge correction. They're among the ten bands on either side of the last filled one, less those that spread over the cell. Without spin or spin–orbit coupling each holds two electrons. HSE06's solid reservoirs have r²SCAN+rVV10's cells, which are scaled to its own minimum unless they hold layers, chains or molecules. In a limit that is rich in one of the host's elements, the monolayer sets the other's, and no further compound is considered. A method in which the monolayer is unstable against its elements has no such limits. Heights count from the bent sheet, and nearest atoms are in Å from the defect's middle, with z along the normal. Moments are Hirshfeld's. A small v is a vacancy.", "notes": ["At the charge +2, r²SCAN+rVV10 didn't hold a further hole at the defect.", "At the charge -2, HSE06 didn't hold a further electron at the defect."], "host_values": {"lattice_constants_Å": {"HSE06": [3.776], "r²SCAN+rVV10": [3.751], "rev-vdW-DF2": [3.793]}, "bonds_in_HSE06_Å": {"Ga–Ga": [2.46], "Ga–Se": [2.47]}, "band_gap_eV": {"HSE06": 2.85, "screened hybrid": 3.74, "r²SCAN+rVV10": 2.59, "rev-vdW-DF2": 1.86, "r²SCAN+rVV10 with spin–orbit coupling": 2.57, "G₀W₀ from r²SCAN, on HSE06's structure": 3.68}, "valence_band_from_the_vacuum_eV": {"HSE06": -6.31, "screened hybrid": -6.79, "r²SCAN+rVV10": -6.08, "rev-vdW-DF2": -6.02, "r²SCAN+rVV10 with spin–orbit coupling": -6.06}, "static_screening_length_in_r²SCAN+rVV10_Å": 37.5, "carriers_trapped_by_the_perfect_sheet": {"about": "In the same cells and methods, the sheet with no defect was searched for a pair of holes or of electrons that traps itself, from joined atoms and broken bonds, and in HSE06 for a single carrier, from a few distortions. A positive depth means that they are lower trapped than in the band, and a negative one that the state is metastable. No barrier to trapping was calculated, and none of this was checked against a measurement.", "states": [{"carriers": "two electrons", "structure_in_HSE06": "One Ga lies 0.44 Å inwards and 0.91 Å sideways from a site of Ga, with 2 Ga at 2.42 and 2.65 Å and 2 Se at 2.49 Å. From it, that site's other neighbours are 1 Se at 3.48 Å. One Ga lies 0.45 Å inwards and 0.92 Å sideways from a site of Ga, with 2 Ga at 2.42 and 2.65 Å and 2 Se at 2.48 and 2.50 Å. From it, that site's other neighbours are 1 Se at 3.50 Å. Those two sites are 4.51 Å apart.", "transition": "(0/-2)", "below_the_conduction_band_eV": {"HSE06": -0.55, "screened hybrid": -0.11, "r²SCAN+rVV10": -0.57}}, {"carriers": "a hole", "structure_in_HSE06": "No bond is made or broken. The largest moment is 0.08 μB, on Se.", "transition": "(+1/0)", "above_the_valence_band_eV": {"HSE06": -0.27, "screened hybrid": 0.17}}, {"carriers": "two holes", "structure_in_HSE06": "Of the host's atoms, these have drawn apart: Ga–Ga from 2.46 to 4.26 Å.", "transition": "(+2/0)", "above_the_valence_band_eV": {"HSE06": -0.57, "screened hybrid": -0.21, "r²SCAN+rVV10": -0.91}}]}, "formation_energy_eV_per_formula_unit": {"HSE06": -1.42, "r²SCAN+rVV10": -1.26, "rev-vdW-DF2": -1.06}}, "formation_energy_when_neutral_eV": {"from hcp Ti and solid Ga (Cmce)": {"HSE06": 0.18, "r²SCAN+rVV10": 0.45, "rev-vdW-DF2": 0.59}, "on the two limits": "They are lower bounds, since a guest's own compounds with the host's elements may form first, which can raise them by several eV.", "Ga-rich, with Ti from hcp Ti": {"HSE06": 0.18, "r²SCAN+rVV10": 0.45, "rev-vdW-DF2": 0.59}, "Se-rich, with Ti from hcp Ti": {"HSE06": -1.24, "r²SCAN+rVV10": -0.81, "rev-vdW-DF2": -0.46}}, "charge_with_the_Fermi_level_at_mid_gap": {"HSE06": "0", "screened hybrid": "0", "r²SCAN+rVV10": "0", "rev-vdW-DF2": "0"}, "charges_stable_within_the_gap": {"HSE06": [1, 0, -1], "screened hybrid": [1, 0, -1]}, "charge_transition_levels": [{"transition": "(+1/0)", "from_the_vacuum_eV": {"HSE06": -5.74, "screened hybrid": -5.74, "r²SCAN+rVV10": -5.46, "rev-vdW-DF2": -5.33, "r²SCAN+rVV10 with spin–orbit coupling": -5.46}, "above_the_valence_band_eV": {"HSE06": 0.57, "screened hybrid": 1.05, "r²SCAN+rVV10": 0.62, "rev-vdW-DF2": 0.69, "r²SCAN+rVV10 with spin–orbit coupling": 0.6}, "below_the_conduction_band_eV": {"HSE06": 2.28, "screened hybrid": 2.68, "r²SCAN+rVV10": 1.97, "rev-vdW-DF2": 1.17, "r²SCAN+rVV10 with spin–orbit coupling": 1.97}}, {"transition": "(0/-1)", "from_the_vacuum_eV": {"HSE06": -4.27, "screened hybrid": -4.35, "r²SCAN+rVV10": -4.17, "rev-vdW-DF2": -4.18, "r²SCAN+rVV10 with spin–orbit coupling": -4.17}, "above_the_valence_band_eV": {"HSE06": 2.04, "screened hybrid": 2.45, "r²SCAN+rVV10": 1.91, "rev-vdW-DF2": 1.84, "r²SCAN+rVV10 with spin–orbit coupling": 1.89}, "below_the_conduction_band_eV": {"HSE06": 0.81, "screened hybrid": 1.29, "r²SCAN+rVV10": 0.68, "rev-vdW-DF2": 0.03, "r²SCAN+rVV10 with spin–orbit coupling": 0.68}}], "agreement_of_the_methods": "HSE06, r²SCAN+rVV10 and rev-vdW-DF2 agree on the sign of the formation energy from the elements, and span 0.41 eV, or 69% of the largest. HSE06, screened hybrid, r²SCAN+rVV10 and rev-vdW-DF2 agree on its charge at mid-gap. From the vacuum, the 4 functionals' (+1/0) levels span 0.41 eV, or 14% of HSE06's gap. From the vacuum, the 4 functionals' (0/-1) levels span 0.18 eV, or 6% of HSE06's gap.", "states": [{"charge": 1, "method": "HSE06", "net_spin_μB": 0, "structure": "One Ti lies 0.39 Å outwards from a site of Ga, with 3 Se at 2.39 Å and 1 Ga at 2.67 Å.", "Bader_charges_e": ["Ti +1.57"], "one_electron_levels_in_the_gap_eV": {"HSE06": ["1.86 (×2): empty, 64% on Ti, 19% on Se, 17% on Ga", "2.12 (×2): empty, 52% on Ti, 28% on Se, 20% on Ga", "2.44: empty, 42% on Ti, 33% on Se, 26% on Ga"], "r²SCAN+rVV10 with spin–orbit coupling": ["1.18 (×4): empty", "1.60 (×4): empty", "2.01 (×2): empty"]}, "charge_correction_eV": 0.73, "nearest_atoms": ["Ti 0.00 0.00 1.63", "Ga 0.00 0.00 -1.04", "Se 0.00 2.27 2.35", "Se 1.97 -1.14 2.35", "Se -1.97 -1.14 2.35"]}, {"charge": 0, "method": "HSE06", "net_spin_μB": 1, "structure": "One Ti lies 0.37 Å outwards from a site of Ga, with 3 Se at 2.45 and 2.50 (×2) Å and 1 Ga at 2.68 Å.", "largest_moments_μB": ["Ti 0.95"], "Bader_charges_e": ["Ti +1.52"], "one_electron_levels_in_the_gap_eV": {"HSE06": ["0.09: up, filled, 49% on Ti, 33% on Se, 18% on Ga", "2.32: up, empty, 64% on Ti, 18% on Se, 17% on Ga", "2.52: up, empty, 44% on Ti, 28% on Ga, 28% on Se", "2.61: up, empty, 42% on Ti, 29% on Ga, 29% on Se", "2.69: down, empty, 50% on Ti, 26% on Ga, 24% on Se", "2.76: down, empty, 38% on Ga, 31% on Se, 31% on Ti", "2.79: down, empty, 39% on Ga, 32% on Se, 29% on Ti"], "r²SCAN+rVV10 with spin–orbit coupling": ["0.84: filled", "1.57: empty", "1.95: empty", "2.05 (×2): empty", "2.28 (×2): empty", "2.47: empty", "2.56: empty"]}, "nearest_atoms": ["Ti 0.00 0.00 1.65", "Ga 0.00 0.00 -1.03", "Se 2.01 -1.17 2.44", "Se -0.05 2.33 2.51", "Se -2.05 -1.13 2.52", "Ga -1.92 -3.27 1.25", "Ga 1.87 3.29 1.25", "Ga -3.84 0.01 1.25", "Ga -1.94 3.31 1.24"]}, {"charge": -1, "method": "HSE06", "net_spin_μB": 2, "structure": "One Ti lies 0.40 Å outwards from a site of Ga, with 3 Se at 2.57 Å and 1 Ga at 2.69 Å.", "largest_moments_μB": ["Ti 1.70", "Ga 0.05"], "Bader_charges_e": ["Ti +1.29"], "one_electron_levels_in_the_gap_eV": {"HSE06": ["0.06 (×2): up, filled, 64% on Se, 36% on Ga", "0.15: up, filled, 51% on Se, 34% on Ga, 15% on Ti", "1.16 (×2): up, filled, 76% on Ti, 14% on Se, 10% on Ga", "0.06 (×2): down, filled, 64% on Se, 36% on Ga", "0.31: down, filled, 49% on Se, 37% on Ga, 14% on Ti"], "r²SCAN+rVV10 with spin–orbit coupling": ["0.05 (×4): filled", "0.13: filled", "0.29: filled", "1.64 (×2): filled", "2.55 (×2): empty"]}, "charge_correction_eV": 0.73, "nearest_atoms": ["Ti 0.00 0.00 1.71", "Ga 0.00 0.00 -0.98", "Se 0.00 2.40 2.62", "Se 2.08 -1.20 2.62", "Se -2.08 -1.20 2.62", "Ga 1.84 3.28 1.29", "Ga -1.84 3.28 1.29", "Ga -1.92 -3.24 1.29", "Ga 1.92 -3.24 1.29", "Ga 3.76 -0.05 1.29", "Ga -3.76 -0.05 1.29"]}], "lowest_neutral_shapes_of_the_search": [{"method": "r²SCAN+rVV10, roughly, in the small cell", "above_the_lowest_eV": 0.0, "net_spin_μB": 1, "structure": "One Ti lies 0.38 Å outwards from a site of Ga, with 3 Se at 2.44, 2.47 and 2.49 Å and 1 Ga at 2.65 Å."}, {"method": "r²SCAN+rVV10, roughly, in the small cell", "above_the_lowest_eV": 0.47, "net_spin_μB": 1, "structure": "One Se lies 1.01 Å inwards and 0.35 Å sideways from a site of Se, with 3 Ga at 2.49 (×2) and 2.58 Å and 1 Ti at 2.86 Å. One Ti lies 0.10 Å inwards and 0.30 Å sideways from a site of Ga, with 4 Se at 2.53 (×3) and 2.86 Å and 1 Ga at 2.57 Å. Those two sites are 4.20 Å apart."}, {"method": "r²SCAN+rVV10, roughly, in the small cell", "above_the_lowest_eV": 1.15, "net_spin_μB": 1, "structure": "One Ga lies 1.21 Å inwards and 0.95 Å sideways from a site of Ga, with 1 Ti at 2.45 Å and 2 Se at 2.48 Å. From it, that site's other neighbours are 2 Se at 3.34 Å. One Ti lies in the sheet's middle plane, in a hollow, with 5 Ga at 2.45 and 2.94 (×4) Å and 4 Se at 2.68 Å. A site of Ga is empty, and around it Se–Se is 3.45 and 3.75 (×2) Å, against 3.75 Å in the perfect sheet. Those two sites are 2.44 Å apart, one above the other."}, {"method": "r²SCAN+rVV10, roughly, in the small cell", "above_the_lowest_eV": 1.26, "net_spin_μB": 3, "structure": "One Ti lies 0.27 Å inwards and 0.49 Å sideways from a site of Ga, with 4 Se at 2.52, 2.60 (×2) and 2.93 Å and 1 Ga at 2.69 Å. The sheet bends by 0.2 Å across the cell."}], "run_times": ["r²SCAN+rVV10 single point in our DFT code (48 atoms): 17 s on 4 vCPUs (AMD EPYC).", "r²SCAN+rVV10 rough relaxations of the search, up to eight in turn, in our DFT code, 19 runs (48 atoms): 77 to 2,203 s each on 4 vCPUs (AMD EPYC 9755).", "relaxations with a learned potential, and not DFT (48 atoms): 7 s on one shared H100.", "r²SCAN+rVV10 single point in our DFT code, 5 runs (144 atoms): 64 to 366 s each on 16 vCPUs (AMD EPYC, AMD EPYC 9755).", "r²SCAN+rVV10 relaxation in our DFT code, 8 runs (144 atoms): 289 to 836 s each on 16 vCPUs (AMD EPYC 9755).", "HSE06 single point in our DFT code (144 atoms): 14 s on one H200.", "HSE06 relaxation in our DFT code, 8 runs (144 atoms): 14 to 44 s each on one H100.", "HSE06 search for a lower electronic state in our DFT code, 3 runs (144 atoms): 57 to 113 s each on one H100.", "r²SCAN+rVV10 search for a lower electronic state in our DFT code, 3 runs (144 atoms): 766 to 1,593 s each on 16 vCPUs (AMD EPYC 9755).", "screened hybrid single point in our DFT code (144 atoms): 48 s on one H200.", "screened hybrid single point with a search for a lower electronic state in our DFT code, 3 runs (144 atoms): 62 to 276 s each on one H100.", "rev-vdW-DF2 single point in our DFT code (144 atoms): 47 s on 16 vCPUs (AMD EPYC).", "rev-vdW-DF2 relaxation with a search for a lower electronic state in our DFT code, 3 runs (144 atoms): 230 to 1,381 s each on 16 vCPUs (AMD EPYC 9755).", "r²SCAN+rVV10 spin–orbit single point in our DFT code (144 atoms): 16 s on one H200.", "r²SCAN+rVV10 spin–orbit single point with a search for a lower electronic state in our DFT code, 3 runs (144 atoms): 26 to 99 s each on one H100."]}